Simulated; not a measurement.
{"material": "amorphous SiO₂/largely crystalline HfO₂ with an oxide layer of 75% Sc and 25% Nb", "family": "dipole layers between amorphous silica and largely crystalline hafnia", "design": {"dopant": "Sc", "codopant": "Nb", "share": 25}, "added_cations_1e14_per_cm2": {"Nb": 1.81, "Sc": 5.44}, "method": "Learned potentials made this structure. NEP89 quenched the two films, and PET-MAD relaxed them, and then, with every mass set to 25 u, melted the middle of the stack at 5000 K, held it at 3200 K for 4.5 ps, cooled it to 1400 K in 9 ps and then to 100 K, and relaxed it. r²SCAN at 500 eV (PAW, Γ point, dipole correction) then relaxed it for up to 12 steps, towards 0.12 eV/Å. Atoms tagged 0 stayed where the potentials put them, and those tagged 2 moved as one body. The undoped stacks' and crystalline oxides' values were calculated beforehand in the DFT code, with the same PAW files. A threshold shift is the vacuum step of a blank, which is the same stack with a layer of HfO₂, less this stack's.", "check_against_measurements": "This method missed its check: for six elements, differences between mean shifts were 0.32 V off, where 0.25 was allowed and predicting no change gives 0.44. That supports a large change's direction, and not its size. The other quantities are unchecked. No measured shift was compared for Nb. Measured with Sc alone, in other stacks: −0.05 V for a whole film of its oxide, with fixed charge taken out (Adachi et al., ECS Transactions 11(4), 157, 2007).", "limits": "There is no silicon channel, gate metal or fixed charge, and the layer was put at the interface by hand. The potentials have no explicit long-range electrostatics. PET-MAD's energies favour large dipoles more than r²SCAN's do, so it probably exaggerates differences between layers. The slab's free faces can set its gap. The melt's height is fixed by an assumed volume for each oxide, which the added thickness mostly repeats.", "note": "This is one small glass. Its step scatters from glass to glass by 0.6 to 1.2 V, depending on the layer, so only the mean of many is a prediction. A state's shares are as the DFT code divides it among the atoms, and another division would give other shares.", "zero_of_the_shifts": "The blank only adds HfO₂ to HfO₂, which should shift nothing, yet its vacuum step lies 0.26 ± 0.05 V from that of the stack with no layer, for an unknown cause. So the zero of these shifts is unsure by about that much, and those from the blank were mostly more negative than the measured ones. This layer's mean shift is negative from the blank and positive from the stack with no layer, so the calculation doesn't show which way it moves a threshold.", "threshold_shift_of_all_cells_V": {"mean": -0.209, "standard_error": 0.058, "cells": 128, "mean_from_the_stack_with_no_layer": 0.055}, "r2SCAN": {"vacuum_step_hafnia_less_silica_eV": -1.914, "slab_gap_eV": 3.259, "highest_filled_state_shares": {"O": 0.94, "Si": 0.04, "Hf": 0.0, "Nb": 0.0, "Sc": 0.01}, "lowest_empty_state_shares": {"O": 0.31, "Si": 0.01, "Hf": 0.05, "Nb": 0.59, "Sc": 0.05}, "threshold_shift_V": 0.008, "largest_force_left_eV_per_angstrom": 0.118, "dopants": {"Nb": {"effective_coordination_number": 4.42, "oxygen_bond_angstrom": 1.881, "share_of_its_oxygens_on_Si": 0.33, "share_of_its_oxygens_on_Hf": 0.56}, "Sc": {"effective_coordination_number": 4.44, "oxygen_bond_angstrom": 2.039, "share_of_its_oxygens_on_Si": 0.39, "share_of_its_oxygens_on_Hf": 0.71}}, "Si_O_Si_bridges": 40, "oxygens_on_one_Si": 16, "O_O_bonds": 0}, "structure_from_the_learned_potentials": {"cell_angstrom": [10.5, 10.5, 29.0], "elements": "O O O O O Si O Si O O O O Si O Si O Si O Si O O O O Si O Si Si Si O Si O O O Si O Si Si O Si Si O O Si O O Si O Si O O O O O O O Si Si O O O O Si O O O O O O Si O O Si O Hf O O O O Hf Hf O O Hf O O Hf O O Hf O Hf O O O O O Hf O Hf O O O O O O O Hf O O O Hf Hf Hf O O Hf O Hf Hf O O O Hf Hf Hf O O O O O O Hf Hf Hf O O Hf O O O O O O Hf Nb Sc O Sc Sc O Sc Sc O O O O O O Nb O O O Sc O O O", "tags": "0001011101010110011000000001011011100000001011011100110001011111101111011222212112112211212122221211222212212112211212122211112221121112111112121111111111111111111111", "positions_angstrom": [[1.98, 3.914, 7.92], [7.871, 2.614, 8.038], [5.545, 5.747, 6.542], [5.358, 8.186, 10.435], [4.013, 0.08, 5.962], [3.937, 3.534, 12.358], [2.406, 3.456, 11.814], [10.02, 7.954, 14.975], [9.98, 6.447, 5.16], [4.569, 4.925, 16.434], [4.756, 4.007, 8.31], [1.221, 9.15, 12.247], [0.583, 4.335, 8.65], [7.124, 9.844, 9.494], [2.258, 8.366, 11.22], [0.914, 9.46, 8.9], [7.845, 2.907, 6.423], [2.48, 0.843, 12.71], [2.014, 10.482, 9.483], [8.814, 4.104, 5.902], [8.344, 1.584, 5.588], [6.611, 7.559, 8.219], [1.002, 4.284, 5.506], [5.262, 9.753, 6.578], [1.362, 9.98, 6.386], [8.335, 0.04, 6.11], [10.143, 5.045, 6.001], [1.087, 0.291, 12.18], [5.351, 8.254, 5.954], [4.798, 7.08, 11.451], [1.156, 0.821, 10.62], [2.798, 0.661, 8.214], [10.415, 0.618, 13.274], [8.256, 10.175, 10.575], [9.306, 4.103, 14.89], [9.176, 7.733, 5.799], [5.084, 4.227, 6.74], [10.095, 8.07, 7.095], [2.203, 3.553, 6.332], [0.196, 9.522, 7.451], [6.27, 3.27, 6.172], [4.989, 9.603, 8.165], [3.511, 1.033, 13.913], [9.394, 0.018, 7.365], [8.857, 1.094, 10.085], [5.065, 4.576, 9.842], [2.123, 1.965, 6.027], [1.067, 4.345, 11.678], [9.381, 9.07, 10.637], [8.855, 6.169, 10.902], [6.756, 10.362, 6.449], [8.835, 9.25, 5.181], [1.089, 5.642, 12.675], [4.3, 10.18, 14.152], [10.26, 2.956, 8.822], [2.582, 0.539, 6.614], [6.294, 7.138, 6.672], [3.004, 9.512, 10.332], [7.734, 7.048, 5.991], [3.408, 7.677, 12.163], [8.37, 3.514, 10.508], [7.823, 4.987, 10.924], [4.245, 5.848, 10.49], [10.367, 3.396, 12.271], [4.869, 3.442, 11.017], [10.331, 5.324, 7.603], [6.57, 5.171, 9.928], [0.848, 4.804, 10.158], [8.82, 2.495, 9.341], [3.947, 4.871, 13.29], [3.7, 4.014, 5.924], [6.009, 8.776, 9.113], [2.078, 2.228, 20.166], [1.878, 7.382, 22.312], [5.376, 0.699, 23.84], [0.128, 1.012, 22.013], [5.375, 3.506, 23.778], [1.899, 7.54, 20.271], [8.879, 2.132, 22.307], [3.523, 8.637, 19.756], [10.063, 3.971, 17.855], [1.876, 0.699, 23.835], [3.414, 3.746, 19.742], [4.158, 10.425, 18.856], [5.38, 8.759, 23.786], [5.379, 7.383, 22.316], [6.85, 10.148, 17.62], [9.54, 10.185, 18.865], [3.629, 10.048, 23.411], [5.277, 7.559, 20.124], [0.13, 10.05, 23.409], [6.978, 7.102, 17.876], [3.628, 1.014, 22.02], [8.878, 5.947, 23.837], [5.373, 5.946, 23.84], [7.132, 8.791, 21.835], [5.064, 6.329, 17.616], [0.128, 6.266, 22.018], [9.147, 1.251, 17.842], [1.966, 4.416, 15.498], [1.876, 5.946, 23.833], [3.628, 6.266, 22.017], [1.874, 3.506, 23.772], [7.127, 6.267, 22.024], [1.774, 4.763, 19.568], [3.621, 3.536, 21.822], [0.125, 4.795, 23.402], [9.222, 0.622, 15.92], [0.128, 8.786, 21.832], [8.382, 5.106, 19.782], [10.267, 4.244, 19.769], [3.624, 4.796, 23.404], [5.377, 2.132, 22.311], [5.49, 4.916, 19.171], [2.244, 10.102, 16.932], [7.129, 10.049, 23.416], [5.386, 2.357, 20.066], [1.877, 2.131, 22.304], [5.521, 1.221, 18.037], [1.881, 8.757, 23.781], [8.877, 3.508, 23.776], [0.123, 3.537, 21.819], [2.442, 5.807, 14.152], [2.255, 0.93, 18.564], [0.137, 8.646, 19.615], [7.301, 2.289, 18.121], [7.126, 3.54, 21.825], [7.128, 1.017, 22.026], [8.88, 8.758, 23.789], [7.504, 4.643, 12.531], [0.614, 7.742, 17.904], [7.126, 4.797, 23.408], [7.077, 3.528, 19.699], [1.999, 8.194, 16.601], [8.985, 7.612, 20.214], [8.883, 0.7, 23.837], [8.474, 10.437, 13.8], [9.01, 2.557, 20.051], [1.776, 9.95, 19.751], [7.945, 1.904, 13.694], [5.711, 7.097, 12.764], [3.637, 8.79, 21.83], [3.492, 7.544, 17.958], [8.879, 7.385, 22.317], [7.132, 8.653, 16.533], [0.832, 0.592, 15.648], [7.636, 10.308, 12.072], [10.089, 7.558, 11.538], [3.801, 3.144, 15.998], [0.474, 6.637, 15.247], [4.964, 8.351, 14.145], [7.241, 6.848, 19.808], [4.363, 2.374, 13.446], [8.857, 7.96, 16.121], [5.167, 1.758, 16.257], [3.124, 7.467, 14.996], [6.975, 9.403, 14.793], [0.621, 9.117, 15.29], [8.761, 3.456, 13.265], [3.539, 2.59, 18.049], [1.299, 7.331, 10.535], [9.354, 8.323, 13.559], [0.124, 4.778, 16.175], [5.524, 7.734, 16.043], [2.567, 1.604, 15.142], [0.634, 1.564, 17.491]]}, "structure_after_r2SCAN": {"cell_angstrom": [10.5, 10.5, 29.0], "elements": "O O O O O Si O Si O O O O Si O Si O Si O Si O O O O Si O Si Si Si O Si O O O Si O Si Si O Si Si O O Si O O Si O Si O O O O O O O Si Si O O O O Si O O O O O O Si O O Si O Hf O O O O Hf Hf O O Hf O O Hf O O Hf O Hf O O O O O Hf O Hf O O O O O O O Hf O O O Hf Hf Hf O O Hf O Hf Hf O O O Hf Hf Hf O O O O O O Hf Hf Hf O O Hf O O O O O O Hf Nb Sc O Sc Sc O Sc Sc O O O O O O Nb O O O Sc O O O", "tags": "0001011101010110011000000001011011100000001011011100110001011111101111011222212112112211212122221211222212212112211212122211112221121112111112121111111111111111111111", "positions_angstrom": [[1.98, 3.914, 7.92], [7.871, 2.614, 8.038], [5.545, 5.747, 6.542], [5.359, 8.143, 10.419], [4.013, 0.08, 5.962], [4.109, 3.358, 12.271], [2.533, 3.26, 11.864], [10.47, 7.915, 14.846], [9.98, 6.447, 5.16], [4.956, 4.879, 16.497], [4.756, 4.007, 8.31], [1.257, 9.032, 12.062], [0.583, 4.335, 8.65], [7.04, 9.9, 9.598], [2.281, 8.196, 11.068], [0.914, 9.46, 8.9], [7.845, 2.907, 6.423], [2.828, 0.422, 12.773], [2.08, 10.416, 9.463], [8.814, 4.104, 5.902], [8.344, 1.584, 5.588], [6.611, 7.559, 8.219], [1.002, 4.284, 5.506], [5.262, 9.753, 6.578], [1.362, 9.98, 6.386], [8.335, 0.04, 6.11], [10.143, 5.045, 6.001], [1.37, 0.164, 12.188], [5.351, 8.254, 5.954], [4.837, 7.009, 11.408], [1.406, 0.797, 10.677], [2.798, 0.661, 8.214], [10.774, 0.577, 13.317], [8.357, 10.09, 10.502], [9.541, 4.248, 14.836], [9.176, 7.733, 5.799], [5.084, 4.227, 6.74], [10.095, 8.07, 7.095], [2.203, 3.553, 6.332], [0.196, 9.522, 7.451], [6.27, 3.27, 6.172], [4.989, 9.603, 8.165], [3.899, 0.876, 13.877], [9.394, 0.018, 7.365], [9.039, 0.934, 9.916], [5.156, 4.51, 9.806], [2.123, 1.965, 6.027], [1.22, 4.206, 11.673], [9.273, 8.802, 10.406], [9.014, 5.875, 10.948], [6.756, 10.362, 6.449], [8.835, 9.25, 5.181], [1.323, 5.514, 12.634], [4.766, 10.101, 14.238], [10.26, 2.956, 8.822], [2.582, 0.539, 6.614], [6.294, 7.138, 6.672], [3.05, 9.338, 10.2], [7.734, 7.048, 5.991], [3.383, 7.486, 12.063], [8.336, 3.273, 10.574], [7.875, 4.793, 10.941], [4.337, 5.759, 10.463], [10.476, 3.318, 12.271], [4.962, 3.316, 10.893], [10.331, 5.324, 7.603], [6.674, 5.076, 9.907], [0.989, 4.675, 10.164], [8.852, 2.393, 9.314], [4.214, 4.673, 13.222], [3.7, 4.014, 5.924], [6.01, 8.782, 9.117], [2.631, 2.161, 20.022], [2.455, 7.311, 22.158], [5.952, 0.628, 23.686], [0.704, 0.941, 21.86], [5.952, 3.435, 23.624], [2.472, 7.486, 20.124], [9.456, 2.061, 22.153], [4.072, 8.613, 19.603], [10.561, 3.855, 17.711], [2.452, 0.628, 23.681], [3.967, 3.655, 19.58], [4.68, 10.385, 18.658], [5.956, 8.688, 23.632], [5.956, 7.312, 22.163], [7.326, 10.087, 17.538], [10.097, 10.121, 18.762], [4.206, 9.976, 23.258], [5.828, 7.483, 19.945], [0.706, 9.978, 23.256], [7.546, 7.009, 17.763], [4.204, 0.942, 21.866], [9.455, 5.875, 23.683], [5.95, 5.874, 23.686], [7.709, 8.72, 21.681], [5.566, 6.311, 17.578], [0.704, 6.194, 21.864], [9.686, 1.223, 17.797], [2.362, 4.399, 15.371], [2.453, 5.874, 23.679], [4.204, 6.195, 21.863], [2.451, 3.435, 23.619], [7.704, 6.196, 21.871], [2.34, 4.689, 19.399], [4.198, 3.464, 21.669], [0.702, 4.724, 23.248], [9.676, 0.546, 15.877], [0.704, 8.715, 21.678], [8.99, 5.013, 19.672], [10.849, 4.14, 19.613], [4.201, 4.725, 23.25], [5.953, 2.06, 22.157], [6.128, 4.867, 19.092], [2.688, 10.017, 16.797], [7.706, 9.978, 23.262], [5.941, 2.295, 19.912], [2.453, 2.06, 22.15], [6.033, 1.21, 17.843], [2.458, 8.686, 23.627], [9.453, 3.436, 23.622], [0.7, 3.466, 21.665], [2.776, 5.792, 13.983], [2.782, 0.854, 18.396], [0.696, 8.578, 19.474], [7.825, 2.253, 17.965], [7.703, 3.469, 21.671], [7.705, 0.946, 21.872], [9.456, 8.687, 23.635], [7.522, 4.514, 12.554], [1.116, 7.617, 17.78], [7.703, 4.725, 23.255], [7.631, 3.466, 19.551], [2.474, 8.111, 16.468], [9.548, 7.541, 20.072], [9.459, 0.629, 23.683], [8.83, 10.451, 13.821], [9.591, 2.442, 19.886], [2.33, 9.895, 19.621], [8.242, 1.88, 13.834], [5.783, 7.004, 12.694], [4.213, 8.718, 21.676], [3.992, 7.543, 17.826], [9.456, 7.314, 22.164], [7.652, 8.576, 16.499], [1.259, 0.522, 15.531], [8.023, 10.326, 12.077], [10.114, 7.439, 11.426], [4.242, 3.145, 15.848], [0.925, 6.601, 15.118], [5.431, 8.279, 14.181], [7.818, 6.742, 19.679], [4.67, 2.169, 13.235], [9.386, 7.961, 16.064], [5.674, 1.806, 16.075], [3.599, 7.372, 14.898], [7.398, 9.292, 14.749], [1.104, 9.049, 15.117], [8.909, 3.474, 13.3], [4.064, 2.501, 17.9], [1.296, 7.194, 10.38], [9.683, 8.218, 13.486], [0.53, 4.746, 16.037], [6.038, 7.621, 16.009], [2.994, 1.567, 15.069], [1.145, 1.512, 17.369]]}, "run_times": ["melt and quench of 2 cells with the learned potential PET-MAD, 64 runs (166 atoms): 2,977 to 4,756 s each on 4 vCPUs (AMD EPYC, Intel Xeon).", "r²SCAN relaxation, 128 runs (166 atoms): 106 to 1,069 s each on 16 vCPUs (AMD EPYC, Intel Xeon).", "HSE06 single point, 4 runs (166 atoms): 467 to 502 s each on 16 vCPUs (AMD EPYC)."]}